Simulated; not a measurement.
{"formula": "ZrTiO4", "space_group": "I4_1/a", "property": "spin–orbit splittings at the band edges", "method": {"name": "r²SCAN with spin–orbit coupling", "program": "dft", "known_error": "In our tests on 11 semiconductors with no atom heavier than tellurium, r²SCAN's split-off energies were typically 5% under the measured ones (in Carrier and Wei, arXiv:cond-mat/0403409), while its gaps are usually too narrow, and its spin splittings have had only one test against measurement (Sakano et al., arXiv:1205.3005)."}, "notes": ["The bands, and so the gap, were made self-consistent with spin–orbit coupling, with no atom moved.", "The crystal has an inversion, which with time reversal keeps every level twofold, so no band's spins are split.", "Coordinates of k are in the reciprocal axes of the conventional cell.", "The remaining notes are on the crystal's structure and ground state.", "In a wide-gap oxide of Ti, V, Nb, Ta, Mo or W, the gap in r²SCAN is typically 0 to 15% below the measured edge of absorption, by our tests."], "structure": {"origin_choice": 2, "cell": {"a": 4.961, "c": 10.485}, "sites": [["Zr", "4a", 0, 0.25, 0.125], ["Ti", "4b", 0, 0.25, 0.625], ["O", "16f", 0.1858, 0.0157, 0.2888]], "relaxed_in": "r²SCAN", "starting_structure": "a calculated one from the Alexandria database"}, "values": {"r²SCAN_gap_without_the_coupling_eV": 3.65, "r²SCAN_gap_with_the_coupling_eV": 3.65, "valence_top_at": "zone-boundary point k = (0, 0, 1)", "conduction_bottom_at": "near k = (0.46, 0.52, 0.02)", "valence_spin_splitting_meV": 0, "valence_spin_splitting_coefficient_α_eV_Å": 0, "conduction_spin_splitting_meV": 0, "conduction_spin_splitting_coefficient_α_eV_Å": 0}, "measured": ["Measured on ZrTiO4 (alloy, Pbcn): band gap 3.65 eV (diffuse reflectance at room temperature)."], "ground_state": {"method": "r²SCAN", "program": "dft", "energy_above_hull_meV_per_atom": 13, "magnetic_order": "none"}, "notes_on_the_results": {"notes": ["Without the coupling, neither edge is a threefold level that lies clear of the other bands, so no split-off energy is given.", "The remaining notes are on the crystal's structure and ground state.", "Another structure of this formula, one from Alexandria in space group P2/c, lies 8 meV per atom below the crystal."]}, "run_times": {"this_property": ["r²SCAN+SOC single point with band energies (12 atoms, 75 k-points, with a search for the band edges over many further k-points): 9 s on 16 vCPUs (AMD EPYC)."]}}